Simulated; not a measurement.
{"formula": "Mg6Zn5", "space_group": "C2/m", "property": "orbital make-up of the electronic states", "method": {"name": "r²SCAN, with Löwdin's projections of the states", "program": "our DFT code", "known_error": "In our tests on 61 crystals, our DFT code and VASP agreed within 0.05 eV on a centre and 1 point on a share nine times in ten, but another choice of orbitals often changes a share by 10 to 60% of itself, and typically moves a centre by 0.1 eV, or by 0.3 for an early metal's d and 0.7 for a metal's p."}, "notes": ["Our DFT code projects the states on free atoms' orbitals, made orthogonal by Löwdin's method, and our own script averages over energy, so counts and shares are approximate.", "A shell's centre is the mean energy of the middle 80% of its filled states, over all its element's atoms, and its marks are the means around their 10% and 90% points. Its count includes its share of the bonds, so a formally empty shell has one too.", "In our tests against measurement (in arXiv:1505.05245 and arXiv:2007.11150), r²SCAN put the d states of Zn and Cd 1.6 to 3.2 eV too high.", "Energies are from the Fermi level, and states are counted down to −17 eV. A shell may have gaps between its marks, so its centre is a mean and needn't be a level. Weight in a distant band can pull a mark far out, and the centre too.", "Densities of states are of both spins, and are converged to about 5%, except beside narrow peaks and in dips. Those at the Fermi level are averaged over about 0.1 eV, so beside a steep edge they take in its tail."], "caution": "Some of these results are doubtful; see the notes after them.", "values": {"filled_shells": {"Zn 3d": {"electrons_per_atom": 10.0, "centre_eV": -7.68, "lower_mark_eV": -7.9, "upper_mark_eV": -7.5}}, "states_at_the_fermi_level_per_eV_per_atom": 0.31, "mean_states_per_eV_per_atom_in_ranges_from_the_fermi_level": {"−1.5 to 0 eV": 0.32, "−0.3 to 0 eV": 0.31, "0 to 0.3 eV": 0.29, "0 to 1.5 eV": 0.31}, "shares_at_the_fermi_level_percent": {"Zn 3d": 1, "the rest": 99}, "states_at_the_fermi_level_per_eV_per_atom_of_its_element": {"Zn 3d": 0.004}}, "structure": {"cell": {"a": 14.077, "b": 6.53, "c": 4.591, "beta": 105.56}, "sites": [["Mg", "4g", 0, 0.2606, 0], ["Mg", "8j", 0.1581, 0.2585, 0.6291], ["Zn", "2c", 0, 0, 0.5], ["Zn", "4i", 0.1709, 0, 0.1313], ["Zn", "4i", 0.324, 0, 0.8607]], "relaxed_in": "r²SCAN", "starting_structure": "a calculated one from the Alexandria database"}, "ground_state": {"method": "r²SCAN", "program": "our DFT code", "energy_above_hull_meV_per_atom": 65, "magnetic_order": "none"}, "notes_on_the_results": {"notes": ["Within 1.5 eV of the Fermi level the density of states, per eV and atom and averaged over about 0.1 eV, is highest (0.37) at the lower end of that range. Within 1.5 eV of the Fermi level it is lowest (0.28) at +0.35 eV.", "The rest of the states lies in shells that aren't named, such as most elements' outer s, or in no orbital, as between the atoms. At the Fermi level it is so large that the named shells are a poor description. Most metals' empty p shells aren't projected on, so their neighbours' counts and shares take in part of that weight."]}, "run_times": {"this_property": ["Our DFT code, r²SCAN single point with density of states (11 atoms, 288 k-points, 1,815-point k-mesh for the density of states): 38 s on 16 vCPUs (AMD EPYC)."]}}